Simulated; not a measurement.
{"title": "A matched pair for the selective deposition of Mo: Mo(NMe₂)₄, with BuSH as the inhibitor, on Mo(110) and on Si₃N₄", "precursor": "Mo(NMe₂)₄ [tetrakis(dimethylamido)molybdenum]", "inhibitor": "BuSH [butanethiol]", "co-reactant": "H₂ [hydrogen]", "series": ["Selective deposition: each precursor, after BuSH [butanethiol], on two surfaces. The first is bare Mo(110), and the second is amorphous Si₃N₄ with 4.3 NH₂ and 4.3 NH per nm²", "Selective deposition: Mo(NMe₂)₄ [tetrakis(dimethylamido)molybdenum], after each inhibitor, on two surfaces. The first is bare Mo(110), and the second is amorphous Si₃N₄ with 4.3 NH₂ and 4.3 NH per nm²"], "method": "Plane-wave PAW DFT, on periodic slabs. Learned potentials quenched any glass and proposed the poses and paths, and r²SCAN+rVV10 refined the lowest, so it gives the structures, bond lengths and charges. The other functionals' energies are single points on those structures, with hybrids only where the slab has a gap. A lower pose or path may exist, and only a few sorts of first reaction were searched. On a layer those were up to three sorts at what is left of the surface, and one attack on the inhibitor.", "known_errors": "Such calculations failed our test of whether they predict a measured selectivity. A kinetic rule, which we fixed beforehand, turned their energies into a call of growth on one surface, on the other, or with no selectivity. It was right for 22 of 50 published cases (44%), where always saying “no selectivity” is right for 25. Of the 25 selective cases it got 6 and had 3 backwards, and it called 9 of the other 25 selective. Where all the functionals agreed it was right for 19 of 38. On 24 further cases it got 11, as does that same guess. This tests the slabs, the energies and that rule together, and says nothing of any one energy's accuracy. The simpler comparisons of rates that are given here weren't tested themselves, and neither they nor the methods' agreement should be read as a forecast of whether or where a film grows. Each surface is one small, ideal patch, which is taken to stay as it is. A rate is that of the most reactive site that was found, however scarce, so a face with few such sites can seem as reactive as one with many. Steps, grain boundaries, dirt, later reactions, the precursor's decomposition in the gas and the growth of nuclei are left out, so a ratio of first steps' rates isn't a film's selectivity. This method's transition states missed our check against measurements: r²SCAN+rVV10 put 18 of 19, mostly of small molecules on silicon and metals, lower against the gas than experiments do, and was off by 0.38 eV on average (76% of their mean size, or 3.7 decades in a rate at 250 °C), and rev-vdW-DF2 by 0.30 eV (59%). A second check judged r²SCAN+rVV10's mean errors by pass marks that we fixed beforehand. Its measurements are mostly of small molecules, and its desorptions mostly of weakly bound ones, near 200 K. The 55 free-energy barriers to desorption from metals were 22% off, mostly too high, which passes, but is no better than guessing one value for all (rev-vdW-DF2 was 30% off, mostly too low, and misses). Without Au and Ag r²SCAN+rVV10's error is 32%, which would miss. The 31 on bare oxides and graphite were 18% off, which passes (rev-vdW-DF2 was 29% off, and misses). The 20 prefactors of desorption were 1.5 decades off, mostly too high, which only just passes, but is no better than guessing one value for all. The 16 free-energy barriers to a first reaction on metals were 26% off, mostly too low, which misses (rev-vdW-DF2 was 26% off, mostly too low, and misses). The 14 free-energy barriers to a layer's decomposition on metals were 51% off, mostly too high, which misses, and is no better than guessing one value for all (rev-vdW-DF2 was 50% off, and misses). The worst was four times too high, in a perfect layer that left its fragments no free site, and 3 more layers gave no value. The 10 chances that a precursor reacts at a collision were 4.2 decades off, too high in 8, which misses, and is no better than guessing one value for all (rev-vdW-DF2 was 4.0 decades off, too high in 8, and misses). About half of those references are our estimates from the dose that saturates a face, whereas the calculation is for its best site. The 12 chances that H₂ or CH₄ reacts at a collision with a metal were 1.6 decades off, too high in 12, which passes (rev-vdW-DF2 was 1.0 decades off, too high in 10, and passes). The 43 full layers' densities were 27% off, which misses. On metals the outcome was right for 42 of 43 molecules that react on heating, and 18 of 27 that leave whole, which misses. Another 5 of its slowest cases hadn't ended. No rate was checked for a precursor of Mo, Ru or Hf, on a native oxide, or for any precursor on a layer. The Si₃N₄ slab isn't in its lowest form. The values here count from the slab as it was prepared, unless they say otherwise.", "definitions": "Energies are electronic ones, in eV, with no zero-point term. A binding energy, a top and a reaction energy count from the surface and the molecule apart, and are negative where they lie lower. A reaction's top is its highest saddle, or what stands in for one, and its products may lie higher still. Its barrier is that top above the whole molecule's bound state, as it's given. No barrier was searched between that state and the gas or a path's start, so the desorption barrier is taken as the binding's size. A reaction's values are those of the site where its path was followed, and its product may lie lower at another. A table of the fastest reaction's rates takes each method's own fastest at each temperature. But on a layer each reaction's way in from the gas was followed too, and gives the top where it's the harder step. A layer's loss counts from the intact layer, with any co-reactant apart. It's that of one of the better-held molecules, so a weaker one may go sooner, and the last ones later. A method that has no value for it is given r²SCAN+rVV10's in the fates. Those and the uptakes are a freshly dosed layer's, before any co-reactant. A star marks what is bound to the surface, and ·H a molecule or ligand that has taken up a hydrogen.", "rates": {"about": "Rates are by transition-state theory, from each named method's energies on r²SCAN+rVV10's structures, with a value for each temperature. The spread is the range of the methods' logarithms. rev-vdW-DF2 and optB88-vdW are close kin, so their agreement shows little. Gases are ideal, with their translation, rigid rotation, symmetry number and spin. Calculated vibrations are r²SCAN+rVV10's harmonic ones, of the whole molecule and of the surface's light atoms that it engages. A small imaginary one counts as real, and any under 50 cm⁻¹ is raised to that. Estimated vibrations come from a rule of ours, which turns a gas's rigid motions into soft vibrations and is fitted to calculated ones, so their prefactors are only typical ones. On 919 calculated states, most of them outside that fit, it misses the free energy's thermal part by 12% on average (about 13-fold in a rate at 280 °C), and by far more with bulky ligands, so it's shifted to match a like calculated state where there is one. For a bulky precursor that is bonded or reacting on an insulator's layer, that shift instead comes from fits of ours to how tightly its structure is held, made on about 4,000 calculated states. With each face left out in turn, they miss those states' thermal part by 5% on average (about threefold in a rate at 250 °C). They're less sure in the most crowded states, and at a top that is no saddle. On a conductor's layer the same fits are used, and are less sure, since they were made on insulators. They're corrected there by half of their mean miss on the clean face, for that precursor or else for others. Every site is taken to cover 0.2 nm², to match the calculated one, to ignore its neighbours and to trap each molecule that strikes it while it's empty. Desorption follows from that by detailed balance. “At once” marks a constant over kT/h, about 10¹³ s⁻¹, where this theory fails and no spread is given. A reaction's rate is how fast an unreacted site is converted for good, if that were its only reaction. A product can fall back until its by-product leaves, or until a further step uses it up, which is assumed to take a second. Only the time that a site spends unreacted is counted, so a rate can exceed that step's. A layer's group that leaves as a molecule counts as lost only once it's in the gas. An H atom that splits off an arriving molecule on a metal is assumed not to return. The rate includes the wait for a molecule, so it can't exceed the collisions, and methods that all reach that limit may still differ on the barrier. Tunnelling, other conformers and a weakly bound molecule's free gliding are left out, so the spread isn't the whole error. These are single steps on an ideal face, and not rates of growth.", "celsius": [150, 250, 350], "pressures_Pa": {"precursor": 10, "inhibitor": 100, "co-reactant": 100}}, "surfaces": {"Mo(110)": {"is": "bare Mo(110)", "work_function_eV": {"r²SCAN+rVV10": 4.74}}, "Si₃N₄": {"is": "amorphous Si₃N₄ with 4.3 NH₂ and 4.3 NH per nm²", "note": "This is one patch of 1.2 nm² of one glass, whose sites differ from each other and from other patches'. Its top has tetrahedra that share an edge, which may be unusually reactive.", "its_form_here": "These are the values of another form of the surface, 0.02 eV below the prepared one in r²SCAN+rVV10, to which it relaxed once a molecule was taken off.", "slab's_band_edges_from_the_vacuum_eV": {"r²SCAN+rVV10": {"highest_filled": -4.76, "lowest_empty": -0.85}, "HSE06-D3(BJ)": {"highest_filled": -5.39, "lowest_empty": -0.79}}}}, "precursor_on_the_clean_surfaces": {"Mo(110)": {"cell": "1.12 nm², 64 atoms before the gas, 3×3 k-points and 510 eV", "doubts": ["Some of these results are doubtful; see the notes after them."], "whole_molecule": {"held_by": "4 bonds between its Mo and the face's Mo and 3 bonds between its N and the face's Mo", "shortest_distances_Å": {"its Mo to the face's Mo": 2.58, "its N to the face's Mo": 2.17}, "its_most_stretched_bond": "Mo–N, by 21%", "bader_charge_of_the_bound_molecule_e": -1.09, "binding_energy_eV": {"r²SCAN+rVV10": -4.32, "rev-vdW-DF2": -3.89, "optB88-vdW": -3.87, "spread": "0.45 eV (10%)"}, "vibrations": "calculated", "desorption": {"log10_prefactor_per_second_at_250_C": 22.2, "log10_rate_constant_per_second": {"r²SCAN+rVV10": [-28.9, -19.1, -12.5], "rev-vdW-DF2": [-23.8, -15.0, -9.1], "optB88-vdW": [-23.6, -14.8, -8.9], "spread": [5.3, 4.3, 3.6]}}}, "fastest_reaction_by_r²SCAN+rVV10_at_250_C": {"equation": "Mo(NMe₂)₄ → C₈H₂₃MoN₄* + H*, by C–H scission", "doubts": ["Some of these results are doubtful; see the notes after them."], "sort": "scission of one of its C–H bonds", "lengths_at_its_top_Å": {"C–H, parting": 1.52}, "bader_charge_of_the_gas's_atoms_at_its_end_e": -1.89, "reaction_energy_eV": {"r²SCAN+rVV10": -5.67, "rev-vdW-DF2": -5.12, "optB88-vdW": -4.99, "spread": "0.68 eV (12%)"}, "vibrations": "calculated and estimated", "log10_prefactor_per_second_at_250_C": 13.0, "notes_on_the_results": {"doubts": ["Its reaction energy is that of a lower form of the product, to which no way was calculated."]}}, "other_reactions": [{"equation": "Mo(NMe₂)₄ → Mo(NMe₂)₃* + NMe₂*", "doubts": ["Some of these results are doubtful; see the notes after them."], "r²SCAN+rVV10": {"reaction_energy_eV": -5.16}, "notes_on_the_results": {"doubts": ["One of its bonds parts where no saddle was located, so its saddle is that of another stage."]}}], "notes_on_the_results": {"doubts": ["The bound molecule has a bond far longer than in the gas (Mo–N, by 21%), so it's only loosely called whole."]}}, "Si₃N₄": {"cell": "1.16 nm², 105 atoms before the gas, 1×1 k-points and 510 eV", "doubts": ["Some of these results are doubtful; see the notes after them."], "whole_molecule": {"held_by": "no bond or hydrogen bond, going by distances", "shortest_distances_Å": {"its H to the face's H": 2.0}, "bader_charge_of_the_bound_molecule_e": -0.01, "binding_energy_eV": {"r²SCAN+rVV10": -0.83, "rev-vdW-DF2": -0.71, "optB88-vdW": -1.03, "HSE06-D3(BJ)": -0.99, "ωB97M-V": -0.95, "spread": "0.32 eV (39%)"}, "vibrations": "calculated", "desorption": {"log10_prefactor_per_second_at_250_C": 18.6, "log10_rate_constant_per_second": {"r²SCAN+rVV10": [9.9, 11.6, 12.7], "rev-vdW-DF2": [11.4, 12.8, "at once"], "optB88-vdW": [7.5, 9.7, 11.1], "HSE06-D3(BJ)": [8.0, 10.1, 11.4], "ωB97M-V": [8.5, 10.4, 11.7], "spread": [3.9, 3.1, null]}}}, "fastest_reaction_by_r²SCAN+rVV10_at_250_C": {"equation": "N–H* + Mo(NMe₂)₄ → N–Mo(NMe₂)₃* + HNMe₂", "doubts": ["Some of these results are doubtful; see the notes after them."], "sort": "exchange of its NMe₂ with the face's N–H", "lengths_at_its_top_Å": {"N–H, parting": 1.35, "H–N, forming": 1.24, "Mo–N, forming": 2.47}, "reaction_energy_with_the_by_product_in_the_gas_eV": {"r²SCAN+rVV10": -0.39, "rev-vdW-DF2": -0.31, "optB88-vdW": -0.54, "HSE06-D3(BJ)": -0.61, "ωB97M-V": -0.53, "spread": "0.30 eV (77%)"}, "desorption_barrier_of_the_by_product_eV": {"r²SCAN+rVV10": 0.31, "rev-vdW-DF2": -0.13, "optB88-vdW": 0.04, "HSE06-D3(BJ)": 0.13, "ωB97M-V": 0.17, "spread": "0.44 eV (142%)"}, "vibrations": "calculated", "log10_prefactor_per_second_at_250_C": 11.9, "notes_on_the_results": {"doubts": ["The total spin changes on its way, and that crossing wasn't calculated."]}}, "other_reactions": [{"equation": "Mo(NMe₂)₄ → MoC₈H₂₄N₄*, with new covalent bonds, with further changes of bonds", "r²SCAN+rVV10": {"reaction_energy_eV": -1.34}, "notes_on_the_results": {"doubts": ["Bonds other than its own changed too, and the energies include that."]}}], "notes_on_the_results": {"doubts": ["D3's coefficients for Mo switch near these structures, by a step of about 0.11 eV for each such atom, so HSE06-D3(BJ)'s values are less sure."]}}}, "inhibitor_on_the_clean_surfaces": {"Mo(110)": {"cell": "1.12 nm², 64 atoms before the gas, 3×3 k-points and 510 eV", "whole_molecule": {"held_by": "2 bonds between its S and the face's Mo", "shortest_distances_Å": {"its S to the face's Mo": 2.42}, "bader_charge_of_the_bound_molecule_e": -0.24, "binding_energy_eV": {"r²SCAN+rVV10": -2.05, "rev-vdW-DF2": -1.85, "optB88-vdW": -1.84, "spread": "0.21 eV (10%)"}, "vibrations": "calculated", "desorption": {"log10_prefactor_per_second_at_250_C": 18.1, "log10_rate_constant_per_second": {"r²SCAN+rVV10": [-5.5, -0.9, 2.1], "rev-vdW-DF2": [-3.1, 1.0, 3.7], "optB88-vdW": [-2.9, 1.1, 3.8], "spread": [2.6, 2.0, 1.7]}}}, "fastest_reaction_by_r²SCAN+rVV10_at_250_C": {"equation": "BuSH → SBu* + H*, by S–H scission", "sort": "scission of its S–H bond", "lengths_at_its_top_Å": {"S–H, parting": 1.41}, "bader_charge_of_the_gas's_atoms_at_its_end_e": -1.1, "vibrations": "calculated", "log10_prefactor_per_second_at_250_C": 12.3}, "other_reactions": [{"equation": "BuSH → C₄H₉S* + H*"}, {"equation": "BuSH → C₄H₉S* + H*, by C–H scission"}]}, "Si₃N₄": {"cell": "1.16 nm², 105 atoms before the gas, 1×1 k-points and 510 eV", "whole_molecule": {"held_by": "1 hydrogen bond between its H and the face's N and 1 hydrogen bond between its S and the face's H", "shortest_distances_Å": {"its H to the face's N": 2.03, "its S to the face's H": 2.5}, "bader_charge_of_the_bound_molecule_e": -0.04, "binding_energy_eV": {"r²SCAN+rVV10": -0.77, "rev-vdW-DF2": -0.71, "optB88-vdW": -0.87, "HSE06-D3(BJ)": -0.88, "ωB97M-V": -0.77, "spread": "0.17 eV (22%)"}, "vibrations": "calculated", "desorption": {"log10_prefactor_per_second_at_250_C": 17.4, "log10_rate_constant_per_second": {"r²SCAN+rVV10": [9.4, 10.9, 11.9], "rev-vdW-DF2": [10.1, 11.5, 12.4], "optB88-vdW": [8.2, 9.9, 11.1], "HSE06-D3(BJ)": [8.0, 9.8, 11.0], "ωB97M-V": [9.4, 10.9, 11.9], "spread": [2.1, 1.7, 1.4]}}}, "fastest_reaction_by_r²SCAN+rVV10_at_250_C": {"equation": "NH₂* + BuSH → SBu* + NH₃", "sort": "condensation of its S–H with the face's N–H group", "lengths_at_its_top_Å": {"S–H, parting": 2.42, "H–N, forming": 1.02, "Si–S, forming": 2.84}, "reaction_energy_with_the_by_product_in_the_gas_eV": {"r²SCAN+rVV10": -0.19, "rev-vdW-DF2": -0.22, "optB88-vdW": -0.29, "HSE06-D3(BJ)": -0.34, "ωB97M-V": -0.2, "spread": "0.15 eV (79%)"}, "the_same_with_the_product_settled_to_a_lower_form_which_the_rates_do_not_use_eV": {"r²SCAN+rVV10": -0.32, "rev-vdW-DF2": -0.33, "optB88-vdW": -0.42, "HSE06-D3(BJ)": -0.46, "ωB97M-V": -0.36, "spread": "0.14 eV (44%)"}, "desorption_barrier_of_the_by_product_eV": {"r²SCAN+rVV10": 0.54, "rev-vdW-DF2": 0.51, "optB88-vdW": 0.57, "HSE06-D3(BJ)": 0.56, "ωB97M-V": 0.55, "spread": "0.06 eV (11%)"}, "vibrations": "calculated", "log10_prefactor_per_second_at_250_C": 11.6}, "other_reactions": [{"equation": "BuSH → SBu* + H*, by S–H scission, opening one of the face's Si–N bonds", "notes_on_the_results": {"doubts": ["At 250 °C its product mostly falls back."]}}]}}, "inhibitor_layers": {"Mo(110)": {"form": "a layer of C₄H₉S from BuSH, held by S–Mo bonds (BuSH → C₄H₉S* + ½ H₂)", "molecules_in_the_cell": 9, "molecules_per_nm2": 5.9, "height_Å": 7.8, "bonds_to_the_face": {"S–Mo": {"for_each_molecule": 3.0, "mean_Å": 2.52}}, "share_of_the_face_hidden_from_above": 1.0, "widest_opening_from_above_Å": 0.0, "widest_opening_with_one_missing_Å": 0.5, "energy_of_adding_the_first_eV": {"r²SCAN+rVV10": -3.02, "rev-vdW-DF2": -2.81, "optB88-vdW": -2.8, "spread": "0.22 eV (7%)"}, "loss_by_heat": {"equation": "C₄H₉S* → C₄H₉* + S*", "doubts": ["Some of these results are doubtful; see the notes after them."], "reaction_energy_eV": {"r²SCAN+rVV10": -0.21, "rev-vdW-DF2": -0.24, "optB88-vdW": -0.14, "spread": "0.10 eV (48%)"}, "vibrations": "calculated and estimated", "notes_on_the_results": {"doubts": ["By r²SCAN+rVV10 at 250 °C its product mostly falls back, so its rate of crossing is an upper limit on its decomposing by this path.", "In C₄H₉S* → C₄H₉* + S* nothing was followed to the gas. Its products were reached by no joined path, and may still lie far above their lowest places. So the molecule may decompose nearly as fast as it crosses that top.", "Its reaction energy is that of a lower form of the product, to which no way was calculated.", "The layer is crowded, in that its weakest molecule gains 0.7 eV less than a lone one in r²SCAN+rVV10. Any one molecule's loss can relieve that, so a fast loss may only thin the layer."]}}, "loss_by_H₂": {"equation": "C₄H₉S* + H₂ → BuSH + H*", "doubts": ["Some of these results are doubtful; see the notes after them."], "reaction_energy_with_the_by_product_in_the_gas_eV": {"r²SCAN+rVV10": 1.88, "rev-vdW-DF2": 1.78, "optB88-vdW": 2.0, "spread": "0.22 eV (12%)"}, "vibrations": "calculated", "log10_rate_per_molecule_per_second": {"r²SCAN+rVV10": [-17.1, -10.2, -5.9], "rev-vdW-DF2": [-13.7, -7.8, -4.8], "optB88-vdW": [-15.5, -9.7, -6.6], "spread": [3.4, 2.4, 1.8]}, "notes_on_the_results": {"doubts": ["Its path passes through a minimum at -1.18 eV in r²SCAN+rVV10, and its rate includes the wait there, with another state's vibrations standing in for that minimum's.", "Its saddle is that of one stage of the reaction, and wasn't joined to the reactants and the product, so a higher one may lie on the way.", "The saddle relaxes back to a split H₂, whose energy is known only in r²SCAN+rVV10. The other methods' rates shift that by their median difference in 35 like losses on this face.", "This is of H₂'s binding. No bound state of the whole molecule was found.", "The layer is crowded, in that its weakest molecule gains 0.7 eV less than a lone one in r²SCAN+rVV10. Any one molecule's loss can relieve that, so a fast loss may only thin the layer."]}}}, "Si₃N₄": {"height_Å": 4.0, "bonds_to_the_face": {"S–Si": {"for_each_molecule": 1.0, "mean_Å": 2.16}}, "share_of_the_face_hidden_from_above": 0.75, "widest_opening_with_one_missing_Å": 5.9, "face's_protons_left_in_the_cell": {"N–H": 9}, "energy_of_adding_the_first_eV": {"r²SCAN+rVV10": -0.42, "rev-vdW-DF2": -0.42, "optB88-vdW": -0.54, "HSE06-D3(BJ)": -0.61, "ωB97M-V": -0.45, "spread": "0.19 eV (45%)"}, "notes_on_the_results": {"doubts": ["By r²SCAN+rVV10 this form wouldn't be taken up in 100 s at 100 Pa and then stay for a second, between 100 and 300 °C, so the layer may not form."]}}}, "precursor_on_a_full_layer": {"Mo(110)": {"note": "These take the layer as given, though r²SCAN+rVV10 doesn't show it to stay at 150 or 250 or 350 °C.", "cell": "1.54 nm², with 214 atoms in the slab and its layer, 2×2 k-points and a cutoff of 510 eV", "whole_molecule": {"held_by": "no bond or hydrogen bond, going by distances", "shortest_distances_Å": {"its H to an inhibitor's H": 2.14}, "height_of_its_Mo_above_the_undisturbed_layer's_highest_heavy_atom_Å": 4.3, "bader_charge_of_the_bound_molecule_e": 0.03, "binding_energy_eV": {"r²SCAN+rVV10": -0.45, "rev-vdW-DF2": -0.41, "optB88-vdW": -0.65, "spread": "0.24 eV (53%)"}, "vibrations": "estimated", "desorption": {"log10_rate_constant_per_second": {"r²SCAN+rVV10": ["at once", "at once", "at once"], "rev-vdW-DF2": ["at once", "at once", "at once"], "optB88-vdW": [12.2, "at once", "at once"]}}}}, "Si₃N₄": "It wasn't calculated, since this layer isn't shown to stay at any of these temperatures, by any of the methods."}, "precursor_on_a_layer_with_one_molecule_missing": {"Mo(110)": {"note": "These take the layer as given, though r²SCAN+rVV10 doesn't show it to stay at 150 or 250 or 350 °C.", "cell": "1.54 nm², with 200 atoms in the slab and its layer, 2×2 k-points and a cutoff of 510 eV", "whole_molecule": {"held_by": "no bond or hydrogen bond, going by distances", "shortest_distances_Å": {"its N to an inhibitor's H": 2.57}, "height_of_its_Mo_above_the_undisturbed_layer's_highest_heavy_atom_Å": 4.0, "bader_charge_of_the_bound_molecule_e": 0.05, "binding_energy_eV": {"r²SCAN+rVV10": -0.52, "rev-vdW-DF2": -0.54, "optB88-vdW": -0.82, "spread": "0.30 eV (58%)"}, "vibrations": "estimated", "desorption": {"log10_rate_constant_per_second": {"r²SCAN+rVV10": ["at once", "at once", "at once"], "rev-vdW-DF2": ["at once", "at once", "at once"], "optB88-vdW": [10.2, 11.8, 12.9]}}}, "fastest_reaction_by_r²SCAN+rVV10_at_250_C": {"equation": "Mo(NMe₂)₄ → C₈H₂₃MoN₄* + H*, by C–H scission", "doubts": ["Its way in between the inhibitors wasn't followed all the way from the gas, and may have a higher point.", "Some of these results are doubtful; see the notes after them."], "sort": "scission of one of its C–H bonds", "lengths_at_its_top_Å": {"C–H, parting": 1.79}, "reaction_energy_eV": {"r²SCAN+rVV10": 0.51, "rev-vdW-DF2": 0.79, "optB88-vdW": 0.5, "spread": "0.29 eV (57%)"}, "vibrations": "estimated", "log10_prefactor_per_second_at_250_C": 10.2, "notes_on_the_results": {"doubts": ["Its saddle wasn't followed down to the reactants and the products.", "Its product has a MoC₈H₂₃N₄ with no bond to the face or the layer. Whether that would stay wasn't calculated."]}}}, "Si₃N₄": "It wasn't calculated, since this layer isn't shown to stay at any of these temperatures, by any of the methods."}, "comparison": {"about": "These are calculated steps on ideal slabs, and no forecast of whether or where a film grows, even where the methods agree. A rule that we built on such steps called 22 of 50 published cases of selective deposition rightly (44%), where always saying “no selectivity” gets 25. What follows comes from the same states as the rates above. The precursor's uptake is how often an empty site gains it for at least a second. Where the bound molecule stays that long, every collision is assumed to count, less any that a calculated saddle before that state turns back. Otherwise it's the collisions times the chance of its likeliest reaction that leaves its central atom there. It has a range where a product can fall back or carry that atom off, or where the whole molecule, if it ignored its neighbours, would fill most sites but leaves within a second, as the further step that uses that state up takes a second or no time. Where r²SCAN+rVV10 has a by-product leave within that second, its calculated exit is the further step, and gives no range. By our own criterion the inhibitor stays where a lone molecule takes the layer's form within 100 s at 100 Pa, and then can't return to the gas within a second. A form that loses an H to a metal, or an acidic one to a bare metallic nitride's N or a metal's adsorbed O (whose hop to the metal is assumed), stays instead unless it's over 0.2 eV uphill in free energy, with that H adsorbed or gone as H₂ at 0.1 Pa, and always where we lack the H's energy. The layer is then taken to be complete, unless heat removes one of its molecules, or takes one over the top of a scission on a metal (other than a β hydrogen's), within a second, which may only thin it, and the precursor then has no rate. Nor has it where a form that wouldn't last crosses such a top, or loses one of two fragments other than H, sooner than it returns to the gas. Otherwise, where no form stays the surface is taken to be clean, though a few molecules may still break there, and where only another form does, whose layer wasn't calculated, the precursor has no rate. A layer is full by our own cut-off on what a further molecule gains, and a missing molecule's site is as it was before the inhibitor came. Further bonds, cross-links and reactions of a molecule's leftover ligands are left out, and only a few sorts of loss were searched. A form that has given off a by-product is assumed not to return, though on a hydroxylated oxide it might, by taking a neighbouring OH's proton.", "the_inhibitor's_fate": {"Mo(110)": {"r²SCAN+rVV10": ["thins or decomposes", "thins or decomposes", "thins or decomposes"], "rev-vdW-DF2": ["thins or decomposes", "thins or decomposes", "thins or decomposes"], "optB88-vdW": ["thins or decomposes", "thins or decomposes", "thins or decomposes"]}, "Si₃N₄": {"r²SCAN+rVV10": ["reacts too slowly to stay", "reacts too slowly to stay", "reacts too slowly to stay"], "rev-vdW-DF2": ["reacts too slowly to stay", "reacts too slowly to stay", "reacts too slowly to stay"], "optB88-vdW": ["reacts too slowly to stay", "reacts too slowly to stay", "reacts too slowly to stay"], "HSE06-D3(BJ)": ["reacts too slowly to stay", "reacts too slowly to stay", "reacts too slowly to stay"], "ωB97M-V": ["reacts too slowly to stay", "reacts too slowly to stay", "reacts too slowly to stay"]}}, "log10_of_the_precursor's_uptake_on_Mo(110)_over_that_on_Si₃N₄": {"without the inhibitor": {"r²SCAN+rVV10": [5.5, 5.7, 5.9], "rev-vdW-DF2": [7.3, 7.2, 7.1], "optB88-vdW": [3.6, 4.2, 4.6], "spread": [3.7, 3.0, 2.5]}}, "at_250_C": {"without the inhibitor": "By r²SCAN+rVV10, on Mo(110) the precursor binds by 4.3 eV and stays, and is assumed to be taken up at every collision, which is an upper limit, as any barrier on its way in is left out. On Mo(110) its bound state already has a bond far longer than in the gas, and so is partly reacted. On Si₃N₄ the precursor is taken up by reacting (N–H* + Mo(NMe₂)₄ → N–Mo(NMe₂)₃* + HNMe₂), at about 10^-2 s⁻¹. Its calculated uptake is at least tenfold faster on Mo(110) by all 3 methods."}}, "run_times": {"about": "Measured hours of all the calculations that this pair draws on, most of which other records share. A card is a GPU.", "programs": ["dft", "dft", "PET-MAD-S 1.6.0", "dft-python", "simple-dftd3 1.7"], "r²SCAN+rVV10": {"core_hours": 1934.87}, "rev-vdW-DF2": {"core_hours": 255.06}, "optB88-vdW": {"core_hours": 283.63}, "HSE06-D3(BJ)": {"core_hours": 1.31, "card_hours": 0.14}, "ωB97M-V": {"core_hours": 5.98, "card_hours": 0.27}, "searches, and other runs": {"core_hours": 760.98, "card_hours": 0.24}}}